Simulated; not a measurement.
{"formula": "Ba2Pd4ZnAs3", "space_group": "P-4m2", "property": "electric field gradients and quadrupole couplings", "method": {"name": "r²SCAN", "program": "dft", "known_error": "In our tests on 74 crystals, 83 quadrupole couplings of various elements lay typically 10% from the measured ones, and within 25% four times in five, though small ones can be far off."}, "notes": ["The gradients are for atoms at rest. Vzz is the tensor's principal value of largest size. A coupling is the size of eQVzz/h, for the isotope's tabulated quadrupole moment Q (Stone, IAEA, INDC(NDS)-0833, 2021). A site's number counts its element's sites in the structure's order."], "caution": "Some of these results are doubtful; see the notes after them.", "values": {"sites": {"Ba": {"Vzz_1e21_V_per_m2": 2.18, "asymmetry": 0.27, "isotope": "137Ba", "quadrupole_coupling_size_MHz": 12.4, "highest_NQR_line_MHz": 6.28}, "Pd1": {"Vzz_1e21_V_per_m2": null}, "Pd2": {"Vzz_1e21_V_per_m2": null}, "Pd3": {"Vzz_1e21_V_per_m2": null}, "Zn": {"Vzz_1e21_V_per_m2": 3.87, "asymmetry": 0.0, "isotope": "67Zn", "quadrupole_coupling_size_MHz": 11.4, "highest_NQR_line_MHz": 3.43}, "As1": {"Vzz_1e21_V_per_m2": -9.53, "asymmetry": 0.0, "Vzz_axis": "along c", "isotope": "75As", "quadrupole_coupling_size_MHz": 71.7, "highest_NQR_line_MHz": 35.9}, "As2": {"Vzz_1e21_V_per_m2": 3.64, "asymmetry": 0.7, "Vzz_axis": "along c (towards a neighbouring Pd)", "isotope": "75As", "quadrupole_coupling_size_MHz": 27.4, "highest_NQR_line_MHz": 14.8}}}, "structure": {"cell": {"a": 4.518, "c": 10.241}, "sites": [["Ba", "2g", 0, 0.5, 0.2495], ["Pd", "1a", 0, 0, 0], ["Pd", "1b", 0.5, 0.5, 0], ["Pd", "2g", 0, 0.5, 0.6173], ["Zn", "1c", 0.5, 0.5, 0.5], ["As", "1d", 0, 0, 0.5], ["As", "2g", 0, 0.5, 0.8752]], "relaxed_in": "r²SCAN", "starting_structure": "a calculated one from the Alexandria database"}, "ground_state": {"method": "r²SCAN", "program": "dft", "energy_above_hull_meV_per_atom": 68, "magnetic_order": "none"}, "notes_on_the_results": {"notes": ["In 10²¹ V/m², Vzz comes out as +4.4 (asymmetry 0.00) at Pd1, +3.63 (asymmetry 0.00) at Pd2 and +10.7 (asymmetry 0.04) at Pd3. That isn't given as a value, since it's what is left of large parts that cancel, on which our codes have disagreed.", "By Löwdin's projections, As1's p orbital along the axis of Vzz holds 1.29 electrons, and the two across it 1.24 each on average; As2's p orbital along the axis of Vzz holds 1.20 electrons, and the two across it 1.22 each on average. These counts move charge from anions to cations, so they compare only between sites with like neighbours, and to about 0.03 electron. In our tests an imbalance of under 0.2 electron followed the gradient poorly.", "At Ba and Zn, a coarser mesh of k-points may change the gradient by up to a quarter, or by 0.04 × 10²¹ V/m² where it is small."]}, "run_times": {"this_property": ["r²SCAN single point with electric field gradients, 2 runs (10 atoms): 21 s (968 k-points) and 38 s (1,960 k-points) on 16 vCPUs (AMD EPYC).", "r²SCAN single point (10 atoms, 432 k-points): 58 s on 4 vCPUs (AMD EPYC).", "Together these used 20 vCPU-minutes."]}}